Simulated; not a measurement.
{"formula": "YCuGe3", "space_group": "P2/m", "property": "Bader charges", "method": {"name": "r²SCAN, with Bader's analysis of the density", "program": "our DFT code", "known_error": "In our tests on over 100 crystals, our DFT code's and VASP's mean charges of an element differed by 0.01 e in the median, and by about 0.3 e at most, in perchlorates, where our DFT code's match a calculation with all the electrons."}, "notes": ["Sites are numbered by element in the order of the structure's list, and are given only where an element's atoms differ by 0.05 e or more.", "A Bader charge is not an oxidation state: in a salt it's usually smaller, and in an alloy it also counts how the atoms share the space.", "Our own script averages the atoms' charges, and gives any maximum of the density on a bond between two like atoms of a non-metal or metalloid to those atoms.", "Electrons between the atoms, as in an electride, count as an atom's unless the density has a maximum there."], "structure": {"cell": {"a": 4.291, "b": 4.091, "c": 10.863, "beta": 100.7}, "sites": [["Y", "2m", 0.1647, 0, 0.3392], ["Cu", "2n", 0.337, 0.5, 0.776], ["Ge", "2m", 0.4891, 0, 0.112], ["Ge", "2n", 0.0928, 0.5, 0.1148], ["Ge", "2n", 0.2807, 0.5, 0.5585]], "relaxed_in": "r²SCAN", "starting_structure": "a calculated one from the Alexandria database"}, "values": {"mean_charges_e": {"Y": 1.68, "Cu": -0.31, "Ge": -0.46}, "charges_of_unlike_sites_e": {"Ge1": -0.24, "Ge2": -0.2, "Ge3": -0.93}, "mean_basin_volumes_Å3": {"Y": 16.1, "Cu": 14.7, "Ge": 21.0}}, "ground_state": {"method": "r²SCAN", "program": "our DFT code", "energy_above_hull_meV_per_atom": 74, "magnetic_order": "none"}, "run_times": {"this_property": ["Our DFT code, r²SCAN single point with Bader charges (10 atoms, 480 k-points): 11 s on 16 vCPUs (AMD EPYC)."]}}